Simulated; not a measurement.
{"formula": "Ba2Ca4Pt", "space_group": "I4/mmm", "property": "Bader charges", "method": {"name": "r²SCAN, with Bader's analysis of the density", "program": "our DFT code", "known_error": "In our tests on over 100 crystals, our DFT code's and VASP's mean charges of an element differed by 0.01 e in the median, and by about 0.3 e at most, in perchlorates, where our DFT code's match a calculation with all the electrons."}, "notes": ["Sites are numbered by element in the order of the structure's list, and are given only where an element's atoms differ by 0.05 e or more.", "A Bader charge is not an oxidation state: in a salt it's usually smaller, and in an alloy it also counts how the atoms share the space.", "Our own script averages the atoms' charges, and gives any maximum of the density on a bond between two like atoms of a non-metal or metalloid to those atoms.", "The values leave out spin–orbit coupling.", "The remaining notes are on the crystal's structure and ground state.", "r²SCAN can give a metal moments that are too large, or that the real one lacks, and can choose the wrong order."], "caution": "Some of these results are doubtful; see the notes after them.", "values": {"mean_charges_e": null}, "structure": {"cell": {"a": 5.607, "c": 22.115}, "sites": [["Ba", "4e", 0, 0, 0.3175], ["Ca", "4c", 0, 0.5, 0], ["Ca", "4e", 0, 0, 0.1246], ["Pt", "2a", 0, 0, 0]], "relaxed_in": "r²SCAN", "starting_structure": "a calculated one from the Alexandria database"}, "ground_state": {"method": "r²SCAN", "program": "our DFT code", "energy_above_hull_meV_per_atom": 84, "magnetic_order": "ferromagnetic", "kind_of_order_is_decided_in_this_method": false}, "notes_on_the_results": {"notes": ["A run for this analysis departs from the ground state's: a moment differs by 0.36 μB. So one of the two isn't converged, or they are in different states. For that reason its figures, which follow, don't count as the crystal's values.", "Bader charges, in e, as each element's mean: Ba +0.72, Ca +0.53 and Pt −3.55.", "Where an element's atoms differ, their charges by site are: Ca1 +1.09 and Ca2 −0.04.", "The atoms' regions have mean volumes, in Å³, of: Ba 52.5, Ca 41.0 and Pt 78.7.", "The remaining notes are on the crystal's structure and ground state.", "The magnetic order is undecided, since a rougher run with opposed spins, which are slight within the atomic spheres, ended near or below parallel spins and wasn't followed up."]}, "run_times": {"this_property": ["Our DFT code, r²SCAN single point with Bader charges, 2 runs (7 atoms, 243 k-points, spin-polarised): 87 to 89 s each on 4 vCPUs (Intel Xeon)."]}}